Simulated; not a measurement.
{"material": "Al0.67Sc0.33N with Mg on 4.17% of the cation sites and Hf on 4.17% of the cation sites, stress-free", "wanted": "its permittivity, stiffness and piezoelectric constants", "series": ["Wurtzites with 2 Mg on cation sites and 2 Hf on cation sites, in a cell of 48 formula units, stress-free: the host changes", "Al0.67Sc0.33N with 2 Mg on cation sites and 2 X on cation sites, in a cell of 48 formula units, stress-free: the element X changes", "Al0.67Sc0.33N with n Mg on cation sites and n Hf on cation sites, in a cell of 48 formula units, stress-free: the number n changes", "Al0.67Sc0.33N with 2 X on cation sites and 2 Hf on cation sites, in a cell of 48 formula units, stress-free: the element X changes"], "method": "Plane-wave PAW DFT in our DFT code, at 0 K, in a neutral periodic cell of 48 formula units, Al28Sc16Hf2Mg2N48, with a smooth cutoff centred at 570 eV (510 in HSE06). Structures were searched with the learned potential PET-MAD, and relaxed on the forces of r²SCAN+rVV10. The cations are in one fixed quasi-random arrangement. The cell's a and c are relaxed, and it keeps its hexagonal shape. Values in r²SCAN, PBEsol, LDA and HSE06 are each relaxed again in that functional, on its own lattice. Gaps are between the last filled and the first empty level on four k-points that include Γ, after a search for lower electronic states. Optical permittivities and Born charges are by perturbation theory, on k-points that our DFT code refines. The ions' harmonic response, the stiffness and the Berry phases are by finite differences on the k-point (¼, ¼, ¼), and in HSE06 on those four points.", "definitions": "Permittivities are relative and at fixed strain, stiffnesses are at fixed field, and piezoelectric constants are the proper ones. All are those of one domain, with no part from moving walls, hopping defects or a change of phase. Axis 3 is c, from a cation to the anion that it bonds along c, and the tensors are averaged about it. d33f = e33/C33 and e31f = e31 − e33·C13/C33 are a clamped film's, kt² = e33²/(e33² + ε₀·ε33·C33), and the sound speed is the longitudinal one at open circuit. The effective polar frequency is that at which one vibration with all the Born charges' strength would give the ions' part of the permittivity. The shifts are means along axis 3, for a field or a strain along it, and linearity is tested only there. Coordinations are Hoppe's effective ones.", "known_errors": ["Mean errors of r²SCAN+rVV10 against measurements at room temperature, with marks that were set beforehand: undoped wurtzites' stiffness, 5% on 15 values (mark 10%); undoped wurtzites' piezoelectric constants, 17% on 6 values (mark 20%); undoped wurtzites' static permittivity, 8% on 5 values (mark 15%); AlScN's stiffness, 5% on 14 values (mark 10%) and 8% on 6 changes with doping (mark 50%); AlScN's piezoelectric constants e, 10% on 11 values (mark 20%) and 22% on 2 changes with doping (mark 50%); AlScN's piezoelectric constants d, 13% on 7 values (mark 30%); d33 in wurtzite alloys other than AlScN, 57% on 4 values (mark 30%), which misses; their gain in d33, 37% on 6 changes with doping (mark 50%); AlN alloys' coupling, 36% on 7 values (mark 30%) and 65% on 2 changes with doping (mark 50%), which misses; AlN alloys' sound speed, 6% on 5 values (mark 7%) and 20% on 3 changes with doping (mark 50%); AlN alloys' static permittivity, 19% on 8 values (mark 20%); wurtzites' optical permittivity, 12% on 11 values (mark 10%) and 37% on 5 changes with doping (mark 50%), which misses.", "For AlN and its alloys alone, the sizes were off by these amounts: static permittivity −35 to +15% (9 values); constants e −13 to +24% (14 values); constants d −22 to +28% (9 values); coupling −4 to +94% (7 values); stiffness −16 to +14% (19 values); optical permittivity −6 to −3% (3 values).", "Most alloys' measured values are films' or resonators', and laboratories differ by up to about half, so that error may not all be the method's. Strained films, GaN's piezoelectric constants and hosts other than AlN, GaN and ZnO weren't checked against measurements.", "Against denser k-meshes, in three alloys, the semilocal permittivities, stiffnesses and e33 moved by 0.2% at most, and the shears' e by under 2%.", "In 8 polar cells VASP, along our DFT code's patterns of shifts, differed on average by 12.6% in the ions' part of ε33, 1.2% in e33 and 0.3% in C33.", "In 12 nitride alloys, the standard deviation between two or three quasi-random arrangements was 0 to 8% in e33, 1 to 12% in d33f and 0 to 5% in ε33."], "phases": {"wurtzite": {"static_permittivity_33": {"r²SCAN+rVV10": 13.61, "r²SCAN": 13.52, "PBEsol": 14.81, "LDA": 14.81, "HSE06": 13.44}, "static_permittivity_11": {"r²SCAN+rVV10": 9.6, "r²SCAN": 9.64, "PBEsol": 10.17, "LDA": 9.98, "HSE06": 9.4}, "optical_permittivity_33": {"r²SCAN+rVV10": 5.36, "r²SCAN": 5.33, "PBEsol": 5.9, "LDA": 5.86, "HSE06": 5.08}, "optical_permittivity_11": {"r²SCAN+rVV10": 5.08, "r²SCAN": 5.06, "PBEsol": 5.53, "LDA": 5.5, "HSE06": 4.83}, "e33_C_per_m2": {"r²SCAN+rVV10": 2.72, "r²SCAN": 2.58, "PBEsol": 2.96, "LDA": 3.2, "HSE06": 2.72}, "e31_C_per_m2": {"r²SCAN+rVV10": -0.75, "r²SCAN": -0.7, "PBEsol": -0.79, "LDA": -0.85, "HSE06": -0.73}, "e15_C_per_m2": {"r²SCAN+rVV10": -0.23, "r²SCAN": -0.22, "PBEsol": -0.23, "LDA": -0.24, "HSE06": -0.22}, "d33_pm_per_V": {"r²SCAN+rVV10": 30.3, "r²SCAN": 26.4, "PBEsol": 45.2, "LDA": 56.4, "HSE06": 30.0}, "d31_pm_per_V": {"r²SCAN+rVV10": -10.8, "r²SCAN": -9.5, "PBEsol": -15.9, "LDA": -19.7, "HSE06": -10.6}, "d15_pm_per_V": {"r²SCAN+rVV10": -2.3, "r²SCAN": -2.2, "PBEsol": -2.4, "LDA": -2.3, "HSE06": -2.2}, "d33f_pm_per_V": {"r²SCAN+rVV10": 14.58, "r²SCAN": 13.45, "PBEsol": 18.54, "LDA": 20.4, "HSE06": 14.62}, "e31f_C_per_m2": {"r²SCAN+rVV10": -2.72, "r²SCAN": -2.47, "PBEsol": -3.27, "LDA": -3.78, "HSE06": -2.69}, "thickness_coupling_kt2_percent": {"r²SCAN+rVV10": 24.7, "r²SCAN": 22.5, "PBEsol": 29.5, "LDA": 33.2, "HSE06": 25.0}, "C33_GPa": {"r²SCAN+rVV10": 186, "r²SCAN": 192, "PBEsol": 160, "LDA": 157, "HSE06": 186}, "C11_GPa": {"r²SCAN+rVV10": 297, "r²SCAN": 296, "PBEsol": 282, "LDA": 296, "HSE06": 300}, "C12_GPa": {"r²SCAN+rVV10": 150, "r²SCAN": 145, "PBEsol": 148, "LDA": 160, "HSE06": 148}, "C13_GPa": {"r²SCAN+rVV10": 135, "r²SCAN": 132, "PBEsol": 134, "LDA": 144, "HSE06": 134}, "C44_GPa": {"r²SCAN+rVV10": 101, "r²SCAN": 100, "PBEsol": 96, "LDA": 102, "HSE06": 102}, "sound_speed_along_c_km_per_s": {"r²SCAN+rVV10": 8.12, "r²SCAN": 8.15, "PBEsol": 7.76, "LDA": 7.8, "HSE06": 8.13}, "gap_eV": {"r²SCAN+rVV10": 3.43, "r²SCAN": 3.46, "PBEsol": 2.98, "LDA": 2.94, "HSE06": 4.28}, "lattice_constants_A": {"r²SCAN+rVV10": [3.298, 4.994], "r²SCAN": [3.299, 5.017], "PBEsol": [3.307, 4.961], "LDA": [3.286, 4.894], "HSE06": [3.3, 4.995]}, "what_explains_them_in_r²SCAN+rVV10": {"c_over_a": 1.514, "mean_u": 0.3983, "least_and_most_buckling_of_a_column_A": [0.33, 0.62], "volume_per_cation_site_A3": 23.52, "density_g_per_cm3": 3.755, "by_element": {"Al": {"coordination": 4.0, "bond_A": 1.909, "bader_charge_e": 2.49, "born_charge_11_33_e": [2.66, 2.77], "shift_against_N_pm_per_MV_per_cm": 0.29, "shift_against_N_pm_per_percent_of_strain": 1.19}, "Sc": {"coordination": 4.0, "bond_A": 2.078, "bader_charge_e": 1.88, "born_charge_11_33_e": [2.99, 3.25], "shift_against_N_pm_per_MV_per_cm": 0.45, "shift_against_N_pm_per_percent_of_strain": 2.23}, "Hf": {"coordination": 4.0, "bond_A": 2.054, "bader_charge_e": 2.32, "born_charge_11_33_e": [3.59, 4.33], "shift_against_N_pm_per_MV_per_cm": 0.41, "shift_against_N_pm_per_percent_of_strain": 1.53}, "Mg": {"coordination": 4.0, "bond_A": 2.062, "bader_charge_e": 1.69, "born_charge_11_33_e": [1.85, 1.93], "shift_against_N_pm_per_MV_per_cm": 0.34, "shift_against_N_pm_per_percent_of_strain": 1.54}, "N": {"coordination": 3.8, "bond_A": 1.961, "bader_charge_e": -2.25, "born_charge_11_33_e": [-2.77, -2.96]}}, "largest_shear_stress_that_the_held_shape_leaves_GPa": 0.4, "effective_polar_frequency_11_33_per_cm": [604, 475], "ions'_part_of_the_permittivity_33": {"linear": 8.25, "between fields of ±1 MV/cm": 8.24}, "with_the_ions_clamped": {"e33_C_per_m2": -0.49, "C33_GPa": 350}, "ions'_part_of_e33_C_per_m2": {"linear": 3.21, "between strains of ±0.5%": 3.21}}}}, "changes": {"from": "AlN with Sc on 33.3% of the cation sites, stress-free", "the wurtzite phase's static permittivity along c": {"r²SCAN+rVV10": 0.68, "r²SCAN": 0.63, "PBEsol": 0.9, "LDA": 1.05, "HSE06": 0.66, "methods_agree_on_the_sign": "yes"}, "the wurtzite phase's e33, in C/m²": {"r²SCAN+rVV10": 0.2, "r²SCAN": 0.17, "PBEsol": 0.27, "LDA": 0.35, "HSE06": 0.19, "methods_agree_on_the_sign": "yes"}, "the wurtzite phase's d33 with its plane clamped, in pm/V": {"r²SCAN+rVV10": 2.52, "r²SCAN": 2.13, "PBEsol": 4.02, "LDA": 5.11, "HSE06": 2.45, "methods_agree_on_the_sign": "yes"}, "the wurtzite phase's thickness coupling kt², in %": {"r²SCAN+rVV10": 3.7, "r²SCAN": 3.2, "PBEsol": 5.5, "LDA": 6.8, "HSE06": 3.6, "methods_agree_on_the_sign": "yes"}, "the wurtzite phase's C33, in GPa": {"r²SCAN+rVV10": -23, "r²SCAN": -21, "PBEsol": -25, "LDA": -30, "HSE06": -22, "methods_agree_on_the_sign": "yes"}}, "r²SCAN+rVV10_structure_of_the_wurtzite_phase": {"cell_A": [[9.894, 0.0, 0.0], [0.0, 11.425, 0.0], [0.0, 0.0, 9.988]], "fractional_positions": {"Al": "0.9988 0.0073 0.0030; 0.1654 0.2407 0.0058; 0.9969 0.1583 0.2513; 0.9933 0.0040 0.5028; 0.1544 0.2474 0.4994; 0.9951 0.1575 0.7552; 0.1579 0.9250 0.2554; 0.9928 0.5014 0.5018; 0.9950 0.6770 0.7462; 0.1606 0.9210 0.7511; 0.3344 0.1686 0.2628; 0.5080 0.4078 0.2606; 0.5111 0.2478 0.5006; 0.3408 0.4964 0.0149; 0.5024 0.7517 0.0002; 0.5099 0.9211 0.2581; 0.5136 0.7535 0.5042; 0.5036 0.9141 0.7467; 0.8353 0.2418 0.0022; 0.6683 0.1606 0.2571; 0.6730 0.9975 0.5041; 0.8329 0.2395 0.5025; 0.6725 0.1578 0.7495; 0.8342 0.9217 0.2570; 0.6704 0.5063 0.5015; 0.8302 0.7523 0.5073; 0.6694 0.6774 0.7549; 0.8375 0.9216 0.7472", "Sc": "0.1609 0.4073 0.2456; 0.9941 0.4981 0.9981; 0.1618 0.7561 0.9978; 0.1591 0.7549 0.4934; 0.3311 0.9992 0.0066; 0.5009 0.2515 0.0005; 0.3359 0.9974 0.4820; 0.3335 0.1597 0.7343; 0.5034 0.4171 0.7419; 0.3388 0.6758 0.2391; 0.3363 0.4989 0.4795; 0.3386 0.6739 0.7485; 0.6687 0.9984 0.9952; 0.8276 0.4073 0.2571; 0.8331 0.7592 0.9920; 0.6690 0.6705 0.2447", "Hf": "0.1662 0.4132 0.7501; 0.8293 0.4102 0.7361", "Mg": "0.9932 0.6734 0.2555; 0.6609 0.5009 0.9989", "N": "0.9966 0.0015 0.1945; 0.1653 0.2289 0.1965; 0.9947 0.1651 0.4424; 0.1474 0.4105 0.4588; 0.9997 0.0017 0.6922; 0.1465 0.2431 0.6898; 0.0010 0.1687 0.9457; 0.1787 0.4077 0.9603; 0.9928 0.4997 0.2002; 0.1650 0.7673 0.2074; 0.9835 0.6604 0.4641; 0.1478 0.9292 0.4426; 0.9991 0.5108 0.7014; 0.1562 0.7594 0.7081; 0.9981 0.6652 0.9336; 0.1537 0.9303 0.9406; 0.3371 0.0034 0.2270; 0.5019 0.2443 0.2142; 0.3319 0.1841 0.4576; 0.5195 0.4098 0.4555; 0.3333 0.9829 0.6951; 0.5184 0.2403 0.6915; 0.3235 0.1694 0.9425; 0.4872 0.4199 0.9440; 0.3459 0.4885 0.2130; 0.5043 0.7708 0.1875; 0.3489 0.6788 0.4539; 0.5212 0.9115 0.4465; 0.3288 0.5005 0.6878; 0.5159 0.7573 0.6924; 0.3415 0.6588 0.9672; 0.4955 0.9068 0.9350; 0.6686 0.0027 0.2056; 0.8327 0.2317 0.1934; 0.6706 0.1614 0.4482; 0.8314 0.4101 0.4765; 0.6686 0.9973 0.6977; 0.8349 0.2304 0.6912; 0.6775 0.1701 0.9373; 0.8298 0.3987 0.9395; 0.6574 0.4916 0.2059; 0.8320 0.7692 0.1962; 0.6711 0.6680 0.4555; 0.8351 0.9182 0.4512; 0.6713 0.5182 0.6939; 0.8323 0.7580 0.7017; 0.6570 0.6740 0.9431; 0.8480 0.9319 0.9337"}}, "run_times": ["one phase's search with PET-MAD, and its r²SCAN+rVV10 relaxations in our DFT code, 2 runs (96 atoms): 159 to 195 s each on 8 vCPUs (Intel Xeon).", "r²SCAN+rVV10 relaxations and responses to fields and strains, for 1 phase, in our DFT code (96 atoms): 2,833 s on 16 vCPUs (Intel Xeon).", "the phases relaxed again in r²SCAN, in our DFT code, with steps from PET-MAD (96 atoms): 33 s on 8 vCPUs (AMD EPYC).", "r²SCAN relaxations and responses to fields and strains, for 1 phase, in our DFT code (96 atoms): 1,080 s on 16 vCPUs (Intel Xeon).", "the phases relaxed again in PBEsol, in our DFT code, with steps from PET-MAD (96 atoms): 125 s on 8 vCPUs (Intel Xeon).", "PBEsol relaxations and responses to fields and strains, for 1 phase, in our DFT code (96 atoms): 1,292 s on 16 vCPUs (Intel Xeon).", "the phases relaxed again in LDA, in our DFT code, with steps from PET-MAD (96 atoms): 70 s on 8 vCPUs (AMD EPYC).", "LDA relaxations and responses to fields and strains, for 1 phase, in our DFT code (96 atoms): 565 s on 16 vCPUs (Intel Xeon).", "HSE06 relaxations and responses to fields and strains, for 1 phase, in our DFT code (96 atoms): 14,776 s on 16 vCPUs (Intel Xeon)."]}